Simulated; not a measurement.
{"formula": "Ca2InAlF8", "space_group": "P2/m", "property": "refractive index and optical absorption", "method": {"name": "r²SCAN by independent particles, moved to HSE06's gap, without excitons, local fields, phonons or spin–orbit coupling", "program": "dft", "known_error": "In our tests on 54 crystals with direct gaps over 1.2 eV, it missed the refractive index measured below the gap by 3% on average, while Abbe numbers were about a quarter too high, and absorption near the edge was often only half the measured."}, "notes": ["The onsets share the error of HSE06's gap. In our tests on 31 oxides and halides of Zn, Cd, Ga, In, Ge, Sn or Sb, HSE06's gap was nearly always narrower than the measured one, by 0.55 eV on average.", "Coordinates of k are in the reciprocal axes of the conventional cell.", "The remaining notes are on the crystal's structure and ground state.", "The gap of a halide in r²SCAN is typically 25 to 35% too narrow, by our tests."], "values": {"refractive_index_at_long_wavelengths": 1.61, "electronic_permittivity": 2.58, "refractive_index_at_589_nm": 1.65, "refractive_index_at_589_nm_by_polarisation": {"at 12° from c": 1.6, "along b": 1.62, "at 13° from a": 1.73}, "birefringence_at_long_wavelengths": 0.079, "birefringence_at_589_nm": 0.129, "abbe_number": 16, "onset_of_direct_absorption_at_1_per_μm_eV": 3.58, "onset_above_band_gap_eV": 0.45, "onset_of_direct_absorption_at_10_per_μm_eV": 3.64, "direct_absorption_at_589_nm_per_μm": 0, "efficiency_of_an_ideal_solar_cell_0.5_μm_thick_by_direct_absorption_percent": 0.8}, "structure": {"cell": {"a": 4.91, "b": 7.286, "c": 4.988, "beta": 90.58}, "sites": [["Ca", "2i", 0, 0.2583, 0], ["In", "1g", 0.5, 0, 0.5], ["Al", "1h", 0.5, 0.5, 0.5], ["F", "2m", 0.2268, 0, 0.8987], ["F", "2n", 0.244, 0.5, 0.7773], ["F", "4o", 0.3043, 0.326, 0.3283]], "relaxed_in": "r²SCAN", "starting_structure": "a calculated one from the Alexandria database"}, "ground_state": {"method": "r²SCAN", "program": "dft", "energy_above_hull_meV_per_atom": 118, "magnetic_order": "none"}, "notes_on_the_results": {"notes": ["Every transition is moved up by 0.72 eV, which makes the least direct gap 3.58 eV, as in HSE06. The band gap in HSE06 is 3.13 eV, and without phonons nothing is absorbed between the two.", "The transition across r²SCAN's least direct gap, at the zone-boundary point k = (0.5, 0.5, 0), is allowed: its Kane energy 2|p|²/m is 1.37 eV, as a mean over polarisations.", "Some polarisation reaches 1 per μm at 3.58 eV, and at 5.27 eV all of them do, a spread of 1.69 eV. The first polarisation lies nearly perpendicular to the bc plane and the last along b, 90° apart.", "Up to 11 eV, the mean ε₂, smoothed by 0.1 eV, has peaks of 1.5 at 4.0 eV, 1.1 at 5.0 eV, 2.0 at 5.7 eV and 0.94 at 8.4 eV.", "Sunlight (AM1.5G) offers 1.3 mA/cm² above the band gap of 3.13 eV, of which a film 500 nm thick on a mirror, with no reflection at its front, absorbs 0.3 by direct transitions. With only the radiative loss of a perfect absorber with that gap, a film's efficiency would be 0.8%. With so indirect a gap a real film also absorbs with a phonon's help, as silicon does, and could be far more efficient."]}, "run_times": {"this_property": ["HSE06 single point with band energies (12 atoms, 60 k-points, bands at 7 k-points): 18 s on 16 vCPUs (AMD EPYC).", "r²SCAN single point with independent-particle optics (12 atoms, 96 k-points, 48-point k-mesh for the optics, 94 bands, k·p interpolation between the k-points): 44 s on 4 vCPUs (AMD EPYC).", "r²SCAN single point with independent-particle optics (12 atoms, 96 k-points, 1 k-point for the optics, 30 empty bands): 16 s on 4 vCPUs (AMD EPYC).", "Together these used 8.8 vCPU-minutes."]}}